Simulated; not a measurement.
{"series": "Ions by the loss of Cl from ZrHClₙ, in the gas", "what_changes": "the number of Cl ligands, n", "about": "These values are gathered from the members' own records, and the series may have further members that aren't given here. A pair of members is compared in the methods that have both. The methods disagree on it if two put it in opposite orders, each by more than any stated margin, and it's otherwise too close to tell if one is within that margin. Signs are counted likewise. A percentage is null where the mean size is within the margin. Agreement between methods doesn't show that they're right.", "quantities": [{"quantity": "the threshold at 0 K of dissociative attachment, with the electron on what is lost, in eV", "methods_and_checks": ["A threshold is the least energy that an electron has to bring for the parts at rest, with no barrier or resonance calculated, and a negative one means that the step gives out energy. Single points in PySCF, in a triple-zeta basis with diffuse functions (quadruple zeta for CCSD(T)), on ωB97X-D3(BJ) structures, with a shared spin–orbit shift and, unless the value is vertical, zero-point energy. A member may never have been made. Each ion has the lowest form that any start reached. Other isomers weren't searched for, and may lie lower. Thresholds of attachment aren't checked against measurements."], "members": [{"member": "e⁻ + ZrHCl → ZrH + Cl⁻", "note": "The doublet of ZrH lies too close to its quartet to be sure of its spin.", "ωB97M-V": 1.68, "PBE0-D3(BJ)": 1.63, "r²SCAN-D4": 1.59, "B2GP-PLYP-D3(BJ)": 1.81, "CCSD(T)": 1.78}, {"member": "e⁻ + ZrHCl2 → ZrHCl + Cl⁻", "ωB97M-V": 1.76, "PBE0-D3(BJ)": 1.74, "r²SCAN-D4": 1.75, "B2GP-PLYP-D3(BJ)": 1.87, "CCSD(T)": 1.87}, {"member": "e⁻ + ZrHCl3 → ZrHCl2 + Cl⁻", "ωB97M-V": 1.48, "PBE0-D3(BJ)": 1.54, "r²SCAN-D4": 1.57, "B2GP-PLYP-D3(BJ)": 1.62, "CCSD(T)": 1.57}], "agreement": {"margin": 0.05, "all methods": {"on_each_member's_sign": {"agree": 3, "disagree": 0}, "on_each_pair's_order": {"agree": 2, "disagree": 0, "too_close_to_tell": 1}}, "PBE0-D3(BJ) against ωB97M-V": {"on_each_member's_sign": {"agree": 3, "disagree": 0}, "on_each_pair's_order": {"agree": 3, "disagree": 0}, "mean_difference": -0.00333, "mean_absolute_difference_as_percent_of_the_mean_size": 2.6, "mean_absolute_difference_in_changes_between_members_as_percent_of_their_mean_size": 39.3}, "r²SCAN-D4 against ωB97M-V": {"on_each_member's_sign": {"agree": 3, "disagree": 0}, "on_each_pair's_order": {"agree": 2, "disagree": 0, "too_close_to_tell": 1}, "mean_difference": -0.00333, "mean_absolute_difference_as_percent_of_the_mean_size": 3.9, "mean_absolute_difference_in_changes_between_members_as_percent_of_their_mean_size": 64.3}, "B2GP-PLYP-D3(BJ) against ωB97M-V": {"on_each_member's_sign": {"agree": 3, "disagree": 0}, "on_each_pair's_order": {"agree": 3, "disagree": 0}, "mean_difference": 0.127, "mean_absolute_difference_as_percent_of_the_mean_size": 7.7, "mean_absolute_difference_in_changes_between_members_as_percent_of_their_mean_size": 10.7}, "CCSD(T) against ωB97M-V": {"on_each_member's_sign": {"agree": 3, "disagree": 0}, "on_each_pair's_order": {"agree": 3, "disagree": 0}, "mean_difference": 0.1, "mean_absolute_difference_as_percent_of_the_mean_size": 6.1, "mean_absolute_difference_in_changes_between_members_as_percent_of_their_mean_size": 7.1}}}, {"quantity": "the threshold at 0 K of dissociative ionisation, in eV", "methods_and_checks": ["A threshold is the least energy that an electron has to bring for the parts at rest, with no barrier or resonance calculated, and a negative one means that the step gives out energy. Single points in PySCF, in a triple-zeta basis with diffuse functions (quadruple zeta for CCSD(T)), on ωB97X-D3(BJ) structures, with a shared spin–orbit shift and, unless the value is vertical, zero-point energy. A member may never have been made. Each ion has the lowest form that any start reached. Other isomers weren't searched for, and may lie lower. The check that follows covers only the members that are marked as within it. On 16 measured thresholds of dissociative ionisation (of halomethanes, three hydrides and three carbonyls), ωB97M-V is off by a mean of 0.25 eV (2.1%), which passes the limit of 3% that was set beforehand, as do its trends."], "members": [{"member": "e⁻ + ZrHCl → ZrH⁺ + Cl + 2 e⁻", "ωB97M-V": 11.69, "PBE0-D3(BJ)": 11.81, "r²SCAN-D4": 11.97, "B2GP-PLYP-D3(BJ)": 11.82, "CCSD(T)": 11.86}, {"member": "e⁻ + ZrHCl2 → ZrHCl⁺ + Cl + 2 e⁻", "ωB97M-V": 12.36, "PBE0-D3(BJ)": 12.34, "r²SCAN-D4": 12.42, "B2GP-PLYP-D3(BJ)": 12.4, "CCSD(T)": 12.41}, {"member": "e⁻ + ZrHCl3 → ZrHCl2⁺ + Cl + 2 e⁻", "ωB97M-V": 12.73, "PBE0-D3(BJ)": 12.66, "r²SCAN-D4": 12.72, "B2GP-PLYP-D3(BJ)": 12.75, "CCSD(T)": 12.75}], "agreement": {"margin": 0.05, "all methods": {"on_each_member's_sign": {"agree": 3, "disagree": 0}, "on_each_pair's_order": {"agree": 3, "disagree": 0}}, "PBE0-D3(BJ) against ωB97M-V": {"on_each_member's_sign": {"agree": 3, "disagree": 0}, "on_each_pair's_order": {"agree": 3, "disagree": 0}, "mean_difference": 0.01, "mean_absolute_difference_as_percent_of_the_mean_size": 0.6, "mean_absolute_difference_in_changes_between_members_as_percent_of_their_mean_size": 18.3}, "r²SCAN-D4 against ωB97M-V": {"on_each_member's_sign": {"agree": 3, "disagree": 0}, "on_each_pair's_order": {"agree": 3, "disagree": 0}, "mean_difference": 0.11, "mean_absolute_difference_as_percent_of_the_mean_size": 1.0, "mean_absolute_difference_in_changes_between_members_as_percent_of_their_mean_size": 27.9}, "B2GP-PLYP-D3(BJ) against ωB97M-V": {"on_each_member's_sign": {"agree": 3, "disagree": 0}, "on_each_pair's_order": {"agree": 3, "disagree": 0}, "mean_difference": 0.0633, "mean_absolute_difference_as_percent_of_the_mean_size": 0.5, "mean_absolute_difference_in_changes_between_members_as_percent_of_their_mean_size": 10.6}, "CCSD(T) against ωB97M-V": {"on_each_member's_sign": {"agree": 3, "disagree": 0}, "on_each_pair's_order": {"agree": 3, "disagree": 0}, "mean_difference": 0.08, "mean_absolute_difference_as_percent_of_the_mean_size": 0.7, "mean_absolute_difference_in_changes_between_members_as_percent_of_their_mean_size": 14.4}}}, {"quantity": "the threshold at 0 K of dissociative attachment, with the electron on what remains, in eV", "methods_and_checks": ["A threshold is the least energy that an electron has to bring for the parts at rest, with no barrier or resonance calculated, and a negative one means that the step gives out energy. Single points in PySCF, in a triple-zeta basis with diffuse functions (quadruple zeta for CCSD(T)), on ωB97X-D3(BJ) structures, with a shared spin–orbit shift and, unless the value is vertical, zero-point energy. A member may never have been made. Each ion has the lowest form that any start reached. Other isomers weren't searched for, and may lie lower. Thresholds of attachment aren't checked against measurements."], "members": [{"member": "e⁻ + ZrHCl → ZrH⁻ + Cl", "note": "In the reference determinant of B2GP-PLYP-D3(BJ), ZrH⁻ is a mixture of spins (⟨S²⟩ is 2.27, against 2.00 for a pure triplet), which makes B2GP-PLYP-D3(BJ) less sure.", "ωB97M-V": 4.51, "PBE0-D3(BJ)": 4.53, "r²SCAN-D4": 4.56, "B2GP-PLYP-D3(BJ)": 4.62, "CCSD(T)": 4.36}, {"member": "e⁻ + ZrHCl2 → ZrHCl⁻ + Cl", "ωB97M-V": 4.23, "PBE0-D3(BJ)": 4.34, "r²SCAN-D4": 4.37, "B2GP-PLYP-D3(BJ)": 4.33, "CCSD(T)": 4.17}, {"member": "e⁻ + ZrHCl3 → ZrHCl2⁻ + Cl", "note": "The singlet of ZrHCl2⁻ lies too close to its triplet to be sure of its spin.", "ωB97M-V": 3.76, "PBE0-D3(BJ)": 3.73, "r²SCAN-D4": 3.8, "B2GP-PLYP-D3(BJ)": 3.9, "CCSD(T)": 3.82}], "agreement": {"margin": 0.05, "all methods": {"on_each_member's_sign": {"agree": 3, "disagree": 0}, "on_each_pair's_order": {"agree": 3, "disagree": 0}}, "PBE0-D3(BJ) against ωB97M-V": {"on_each_member's_sign": {"agree": 3, "disagree": 0}, "on_each_pair's_order": {"agree": 3, "disagree": 0}, "mean_difference": 0.0333, "mean_absolute_difference_as_percent_of_the_mean_size": 1.3, "mean_absolute_difference_in_changes_between_members_as_percent_of_their_mean_size": 18.7}, "r²SCAN-D4 against ωB97M-V": {"on_each_member's_sign": {"agree": 3, "disagree": 0}, "on_each_pair's_order": {"agree": 3, "disagree": 0}, "mean_difference": 0.0767, "mean_absolute_difference_as_percent_of_the_mean_size": 1.8, "mean_absolute_difference_in_changes_between_members_as_percent_of_their_mean_size": 13.3}, "B2GP-PLYP-D3(BJ) against ωB97M-V": {"on_each_member's_sign": {"agree": 3, "disagree": 0}, "on_each_pair's_order": {"agree": 3, "disagree": 0}, "mean_difference": 0.117, "mean_absolute_difference_as_percent_of_the_mean_size": 2.8, "mean_absolute_difference_in_changes_between_members_as_percent_of_their_mean_size": 5.3}, "CCSD(T) against ωB97M-V": {"on_each_member's_sign": {"agree": 3, "disagree": 0}, "on_each_pair's_order": {"agree": 3, "disagree": 0}, "mean_difference": -0.05, "mean_absolute_difference_as_percent_of_the_mean_size": 2.2, "mean_absolute_difference_in_changes_between_members_as_percent_of_their_mean_size": 28.0}}}]}